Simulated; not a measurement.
{"formula": "TiO2", "space_group": "I4_1/amd", "property": "the optical frequencies, with the atoms that move in each", "method": {"name": "lattice dynamics at Γ, starting from the crystal as relaxed in r²SCAN+D4", "program": "our DFT code", "run_in": "r²SCAN+D4", "as_run": ["Our DFT code calculated the vibrations at Γ from displacements in r²SCAN+D4, for the relaxed crystal."], "in_general": "The harmonic frequencies at the zone centre of the primitive cell are calculated in the ground state's own method and magnetic order, for a metal or an insulator. They leave out the longitudinal shift, anharmonicity and the rest of the zone, so they can't show that a crystal is stable. Against 15 or more crystals' measurements, r²SCAN's and HSE06's highest frequency was typically 2 or 3% off, more if soft. Our DFT code gives the force constants, or VASP the forces on displaced atoms, from which our own scripts take them. The scripts impose the crystal's symmetry and the acoustic sum rule, and find the modes."}, "notes": ["Our DFT code calculated the vibrations at Γ from displacements in r²SCAN+D4, for the relaxed crystal."], "structure": {"origin_choice": 2, "cell": {"a": 3.771, "c": 9.553}, "sites": [["Ti", "4a", 0, 0.75, 0.125], ["O", "8e", 0, 0.25, 0.0826]], "relaxed_in": "r²SCAN+D4", "starting_structure": "a measured one from the Crystallography Open Database"}, "values": {"lowest_optical_vibration_at_Γ_in_cm⁻¹": 142, "highest_vibration_at_Γ_without_the_longitudinal_shift_in_cm⁻¹": 637}, "notes_on_the_results": {"notes": ["Optical vibrations at Γ in cm⁻¹, each with the element that has the largest share of its kinetic energy: 142 (×2, 100% Ti), 183 (×2, 100% O), 242 (×2, 62% O), 340 (60% O), 387 (98% Ti), 432 (×2, 98% O), 509 (98% O), 525 (100% O), 551 (100% O), 637 (×2, 100% O). In a polar crystal these are the transverse frequencies.", "Each element's frequency in cm⁻¹, if one of its atoms moved in every primitive cell, all in step, with the other atoms held, as a root mean square over sites and directions: Ti 221 and O 430. That leaves out the forces between an atom and its own copies, the nearest 3.8 Å away, so an atom that moved alone could be far faster. The root mean square of all the frequencies at Γ, with the three acoustic ones as zero, is 374 cm⁻¹."]}, "run_times": {"this_calculation": ["Our DFT code, r²SCAN+D4 finite-difference Γ-point phonons with their ground state (6 atoms, 200 k-points): 16 s on 4 vCPUs (AMD EPYC)."]}}